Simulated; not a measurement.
{"formula": "La3Au7Si4", "space_group": "C2/m", "property": "relaxed structure and formation energy", "method": {"name": "r²SCAN", "program": "our DFT code", "known_error": "On alloys and other crystals with few anions or none in our tests, it missed measured formation enthalpies by 0.05 eV per atom and volumes by 1.5% on average. Its competing phases and elements may have used any of our builds. Put on one zero, their energies agreed within 0.13 meV per atom in nine of ten, but about one magnetic run in fifty ended in another state."}, "notes": ["A learned potential took the relaxation's first steps, and DFT finished it. No distortion of lower symmetry was looked for, except any that an order of spins or orbitals brings, so the crystal may be unstable against one.", "The values with spin–orbit coupling rest on a further run, with no atom moved. All the others leave it out. In our tests on six compounds, our DFT code and VASP differed by 0.01 eV per atom on average in the coupling's effect on the formation energy.", "The hull is built from a list of measured and predicted phases of these elements, in the same method. Most of those were relaxed by a learned potential and then loosely by DFT, which in a few left the potential's cell as it was.", "In our tests the cohesive energies of 22 transition metals missed by 0.4 eV per atom on average, and a compound carries its elements' errors in proportion.", "The states at the Fermi level are averaged over about 0.1 eV.", "A label such as La1 counts that element's sites, in the structure's order.", "The formation energy is relative to double hcp La, fcc Au and diamond Si.", "Our list of phases has no other structure of this formula, so none was compared."], "structure": {"cell": {"a": 16.512, "b": 4.399, "c": 9.649, "beta": 126.07}, "sites": [["La", "2a", 0, 0, 0], ["La", "4i", 0.3117, 0, 0.3073], ["Au", "2c", 0, 0, 0.5], ["Au", "4i", 0.1562, 0, 0.4125], ["Au", "4i", 0.3291, 0, 0.9696], ["Au", "4i", 0.489, 0, 0.7089], ["Si", "4i", 0.1244, 0, 0.8417], ["Si", "4i", 0.3341, 0, 0.7117]], "relaxed_in": "r²SCAN", "before_relaxation": {"source": "a calculated one from the Alexandria database", "space_group": "C2/m", "cell": {"a": 16.48, "b": 4.443, "c": 9.652, "beta": 125.75}, "sites": [["La", "2a", 0, 0, 0], ["La", "4i", 0.312, 0, 0.3099], ["Au", "2c", 0, 0, 0.5], ["Au", "4i", 0.1557, 0, 0.4127], ["Au", "4i", 0.3246, 0, 0.967], ["Au", "4i", 0.4914, 0, 0.7126], ["Si", "4i", 0.124, 0, 0.842], ["Si", "4i", 0.3348, 0, 0.7133]]}}, "values": {"formation_energy_eV_per_atom": -0.644, "energy_above_hull_meV_per_atom": 75, "cohesive_energy_eV_per_atom": 4.53, "band_gap_eV": 0.0, "states_at_fermi_level_per_eV_per_atom": 0.37, "unenhanced_sommerfeld_coefficient_mJ_per_K2_per_mol_of_atoms": 0.87, "density_g_per_cm3": 11.18, "volume_Å3_per_atom": 20.23, "magnetic_order": "none", "formation_energy_with_spin_orbit_eV_per_atom": -0.665, "band_gap_with_spin_orbit_eV": 0.0, "states_at_fermi_level_with_spin_orbit_per_eV_per_atom": 0.36, "dimensions_of_bonding": 3, "is_polar": false, "nearest_neighbours_Å": {"Au–Si": 2.54, "La–Si": 3.13}, "neighbours": {"La1": "6 Si (2 at 3.20 and 4 at 3.33 Å) and 10 Au (2 at 3.23, 4 at 3.45 and 4 at 3.49 Å)", "La2": "6 Si (4 at 3.13 to 3.19 and 2 at 3.66 to 3.70 Å) and 10 Au at 3.17 to 3.44 Å", "Au1": "2 Si at 2.67 Å (180° apart), 6 Au (4 at 3.06 and 2 at 3.15 Å) and 4 La at 3.34 Å", "Au2": "3 Si (2 at 2.55 and 1 at 2.64 Å), 3 Au (2 at 2.94 and 1 at 3.15 Å) and 4 La (1 at 3.23, 1 at 3.27 and 2 at 3.28 Å)", "Au3": "4 Si (1 at 2.54, 2 at 2.66 and 1 at 2.84 Å), 1 Au at 2.77 Å and 5 La (2 at 3.17, 1 at 3.44 and 2 at 3.45 Å)", "Au4": "3 Si (1 at 2.57 and 2 at 2.85 Å), 5 Au (1 at 2.77, 2 at 2.94 and 2 at 3.06 Å) and 4 La (1 at 3.20, 1 at 3.38 and 2 at 3.49 Å)", "Si1": "6 Au at 2.66 to 2.85 Å and 4 La (2 at 3.13, 1 at 3.20 and 1 at 3.66 Å)", "Si2": "5 Au at 2.54 to 2.64 Å and 4 La (2 at 3.19 and 2 at 3.33 Å) [1 more La at 3.70 Å]"}, "shortest_distances_of_other_pairs_Å": {"Si–Si": 3.99}, "lowest_mixture_of_other_formulas": [{"formula": "LaAu2Si2", "space_group": "I4/mmm", "share_of_atoms": 0.588, "formation_energy_eV_per_atom": -0.693, "structure_is_from": "the Materials Project"}, {"formula": "La14Au51", "space_group": "P-6", "share_of_atoms": 0.273, "formation_energy_eV_per_atom": -0.712, "structure_is_from": "the Materials Project"}, {"formula": "La3Au4Si4", "space_group": "Immm", "share_of_atoms": 0.139, "formation_energy_eV_per_atom": -0.846, "structure_is_from": "OQMD"}], "energy_above_that_mixture_meV_per_atom": 75}, "notes_on_the_results": {"notes": ["No lower state came from starting with parallel spins."]}, "run_times": {"relaxation_and_ground_state": ["The learned potential PET-MAD, first guess at the structure, which DFT may not use (14 atoms): 11 s on 4 vCPUs (AMD EPYC).", "Our DFT code, r²SCAN single point, 2 runs (14 atoms): 37 s (135 k-points, light settings) and 38 s (40 k-points, spin-polarised) on 4 vCPUs (Intel Xeon).", "Our DFT code, r²SCAN single point, 3 runs (14 atoms): from 8 s (135 k-points, spin-polarised, light settings) to 30 s (324 k-points) on 16 vCPUs (AMD EPYC), summing to 46 s.", "Our DFT code, r²SCAN relaxation (14 atoms, 135 k-points, 7 steps): 23 s on 16 vCPUs (Intel Xeon).", "Our DFT code, r²SCAN single point with band energies (14 atoms, 160 k-points, bands at 214 k-points): 25 s on 16 vCPUs (AMD EPYC).", "Our DFT code, r²SCAN single point with density of states (14 atoms, 81 k-points, 648-point k-mesh for the density of states): 11 s on 16 vCPUs (AMD EPYC).", "Our DFT code, r²SCAN+SOC single point with density of states (14 atoms, 81 k-points, 648-point k-mesh for the density of states): 89 s on 16 vCPUs (Intel Xeon).", "Together these used 57 vCPU-minutes."]}}